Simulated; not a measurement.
{"formula": "K2HfCl8", "space_group": "C2/m", "property": "Bader charges", "method": {"name": "r²SCAN+rVV10, with Bader's analysis of the density", "program": "our DFT code", "known_error": "In our tests on over 100 crystals, our DFT code's and VASP's mean charges of an element differed by 0.01 e in the median, and by about 0.3 e at most, in perchlorates, where our DFT code's match a calculation with all the electrons."}, "notes": ["Sites are numbered by element in the order of the structure's list, and are given only where an element's atoms differ by 0.05 e or more.", "A Bader charge is not an oxidation state: in a salt it's usually smaller, and in an alloy it also counts how the atoms share the space.", "Our own script averages the atoms' charges, and gives any maximum of the density on a bond between two like atoms of a non-metal or metalloid to those atoms.", "The values leave out spin–orbit coupling.", "The remaining notes are on the crystal's structure and ground state.", "The gap of a halide in r²SCAN+rVV10 is typically 25 to 35% too narrow, by our tests."], "values": {"mean_charges_e": {"K": 0.88, "Hf": 2.52, "Cl": -0.54}, "charges_of_unlike_sites_e": {"Cl1": -0.65, "Cl2": -0.07, "Cl3": -0.71}, "mean_basin_volumes_Å3": {"K": 21.5, "Hf": 11.4, "Cl": 32.7}}, "structure": {"cell": {"a": 11.686, "b": 8.768, "c": 7.58, "beta": 116.94}, "sites": [["K", "4i", 0.2627, 0, 0.6288], ["Hf", "2a", 0, 0, 0], ["Cl", "4i", 0.2037, 0, 0.9808], ["Cl", "4i", 0.4186, 0, 0.3667], ["Cl", "8j", 0.0837, 0.1956, 0.2598]], "relaxed_in": "r²SCAN+rVV10", "starting_structure": "a calculated one from the Alexandria database"}, "ground_state": {"method": "r²SCAN+rVV10", "program": "our DFT code", "energy_above_hull_meV_per_atom": 56, "magnetic_order": "none"}, "notes_on_the_results": {"notes": ["The basins leave out 9% of the cell, where the density is under 0.001 electrons per bohr³."]}, "run_times": {"this_property": ["Our DFT code, r²SCAN+rVV10 single point with Bader charges (11 atoms, 5×5×5 k-mesh): 13 s on 16 vCPUs (Intel Xeon)."]}}